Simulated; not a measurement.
{"formula": "YGeS", "space_group": "I4/mmm", "property": "orbital make-up of the electronic states", "method": {"name": "r²SCAN, with Löwdin's projections of the states", "program": "our DFT code", "known_error": "In our tests on 61 crystals, our DFT code and VASP agreed within 0.05 eV on a centre and 1 point on a share nine times in ten, but another choice of orbitals often changes a share by 10 to 60% of itself, and typically moves a centre by 0.1 eV, or by 0.3 for an early metal's d and 0.7 for a metal's p."}, "notes": ["Our DFT code projects the states on free atoms' orbitals, made orthogonal by Löwdin's method, and our own script averages over energy, so counts and shares are approximate.", "A shell's centre is the mean energy of the middle 80% of its filled states, over all its element's atoms, and its marks are the means around their 10% and 90% points. Its count includes its share of the bonds, so a formally empty shell has one too.", "Energies are from the Fermi level, and states are counted down to −17 eV. A shell may have gaps between its marks, so its centre is a mean and needn't be a level. Weight in a distant band can pull a mark far out, and the centre too.", "Densities of states are of both spins, and are converged to about 5%, except beside narrow peaks and in dips. Those at the Fermi level are averaged over about 0.1 eV, so beside a steep edge they take in its tail.", "The rest of the states lies in shells that aren't named, such as most elements' outer s, or in no orbital, as between the atoms. Most metals' empty p shells aren't projected on, so their neighbours' counts and shares take in part of that weight.", "The d shell of Y is wide enough to take in part of the neighbours' states, so its weight in the filled states and at the Fermi level can be too high."], "structure": {"cell": {"a": 3.768, "c": 17.713}, "sites": [["Y", "4e", 0, 0, 0.1487], ["Ge", "4c", 0, 0.5, 0], ["S", "4e", 0, 0, 0.3112]], "relaxed_in": "r²SCAN", "starting_structure": "a calculated one from the Alexandria database"}, "values": {"filled_shells": {"Y 4d": {"electrons_per_atom": 1.9, "centre_eV": null, "lower_mark_eV": null, "upper_mark_eV": -0.6}, "Ge 4s": {"electrons_per_atom": 1.4, "centre_eV": -8.03, "lower_mark_eV": -11.0, "upper_mark_eV": -3.4}, "Ge 4p": {"electrons_per_atom": 2.7, "centre_eV": null, "lower_mark_eV": null, "upper_mark_eV": -0.5}, "S 3p": {"electrons_per_atom": 4.7, "centre_eV": -3.47, "lower_mark_eV": -4.9, "upper_mark_eV": -1.9}}, "states_at_the_fermi_level_per_eV_per_atom": 0.31, "mean_states_per_eV_per_atom_in_ranges_from_the_fermi_level": {"−1.5 to 0 eV": 0.43, "−0.3 to 0 eV": 0.29, "0 to 0.3 eV": 0.38, "0 to 1.5 eV": 0.19}, "shares_at_the_fermi_level_percent": {"Ge 4p": 47, "Y 4d": 40, "S 3p": 6, "Ge 4s": 4, "the rest": 3}, "states_at_the_fermi_level_per_eV_per_atom_of_its_element": {"Y 4d": 0.37, "Ge 4s": 0.033, "Ge 4p": 0.44, "S 3p": 0.054}}, "ground_state": {"method": "r²SCAN", "program": "our DFT code", "energy_above_hull_meV_per_atom": 74, "magnetic_order": "none"}, "notes_on_the_results": {"notes": ["Part of Y 4d lies far down, among the s bands, which pull its lower mark down to −11.3 eV, and can pull its centre too, which comes out at −3.76 eV, so neither is given as a value.", "Part of Ge 4p lies far down, among the s bands, which pull its lower mark down to −8.2 eV, and can pull its centre too, which comes out at −2.69 eV, so neither is given as a value.", "Within 1.5 eV of the Fermi level the density of states, per eV and atom and averaged over about 0.1 eV, is highest (0.72) at −1.05 eV. It stays above half of that from −1.58 to −0.48 eV, which reaches beyond those 1.5 eV. Within 1.5 eV of the Fermi level it is lowest (0.11) at +0.80 eV."]}, "run_times": {"this_property": ["Our DFT code, r²SCAN single point with density of states (6 atoms, 10×10×10 k-mesh, 18×18×18 k-mesh for the density of states): 15 s on 16 vCPUs (AMD EPYC)."]}}